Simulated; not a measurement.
{"formula": "Ac6NpO12", "space_group": "R-3", "property": "effective masses", "method": {"name": "r²SCAN without spin–orbit coupling or phonons, as the bare bands' conductivity masses, averaged over each edge's carriers at 300 K", "program": "The DFT code and BoltzTraP2 26.3.1"}, "notes": ["A carrier's mass is the harmonic mean over directions.", "The distance to the next band is the least at one k-point, among the states within 0.1 eV of the edge.", "A density-of-states mass is that of one band with both spins which would hold as many carriers.", "The moments are held in their order, which a real crystal may have lost at 300 K. Another order, even of nearly the same energy, can halve or double a heavy mass.", "Values are capped at 50 mₑ. A heavier mass is only rough, and the interpolation's noise can make it far too light.", "In reality an actinide's 5f bands are much changed by spin–orbit coupling and by correlation, which are left out, so the figures for any edge that is made of them are only a rough guide.", "Coordinates of k are in the reciprocal axes of the conventional cell.", "The remaining notes are on the crystal's structure and ground state.", "A partly filled 5f shell has several states in r²SCAN, and a calculation can end in one that is up to 0.1 eV per atom above the lowest, with another gap and another ranking of the magnetic orders.", "The ground state's moments on neptunium are the spins alone, without the orbital moments that spin–orbit coupling brings. The real moments on neptunium, and their order, may be quite different, or they may vanish.", "r²SCAN puts the filled 5f levels of neptunium too high and the empty ones too low, so the real gap may be much wider than r²SCAN's, as it was by 1.5 to 2 eV in our tests of three dioxides.", "With spin–orbit coupling a gap in r²SCAN is usually too narrow, so it needn't be nearer the real one than the gap without.", "r²SCAN can choose the wrong magnetic order, or give one to a crystal that really has none."], "caution": "Some of these results are doubtful; see the notes after them.", "values": {"electron_mass_mₑ": "over 50", "electron_masses_by_direction_mₑ": {"in the ab plane": "over 50", "along c": "over 50"}, "electron_density_of_states_mass_mₑ": 19, "effective_density_of_conduction_states_at_300_K_per_cm3": 2.1e+21, "conduction_bottom_at": "zone-boundary point k = (0.5, 0, 0.5)", "distance_to_the_next_conduction_band_of_its_spin_eV": 0.0, "distance_to_the_conduction_bottom_of_the_other_spin_eV": 0.09, "hole_mass_mₑ": "over 50", "hole_masses_by_direction_mₑ": {"in the ab plane": "over 50", "along c": "over 50"}, "hole_density_of_states_mass_mₑ": 16, "effective_density_of_valence_states_at_300_K_per_cm3": 1.6e+21, "valence_top_at": "Γ", "distance_to_the_next_valence_band_of_its_spin_eV": 0.31, "distance_to_the_valence_top_of_the_other_spin_eV": 0.33}, "structure": {"cell": {"a": 10.79, "c": 10.315}, "sites": [["Ac", "18f", 0.046, 0.2535, 0.6489], ["Np", "3a", 0, 0, 0], ["O", "18f", 0.0379, 0.2273, 0.4047], ["O", "18f", 0.0407, 0.1828, 0.8953]], "relaxed_in": "r²SCAN", "starting_structure": "a calculated one from the Alexandria database"}, "ground_state": {"method": "r²SCAN", "program": "dft", "energy_above_hull_meV_per_atom": 0, "magnetic_order": "ferromagnetic", "kind_of_order_is_decided_in_this_method": false}, "notes_on_the_results": {"notes": ["Electrons, whose edge lies at the zone-boundary point k = (0.5, 0, 0.5): 60 mₑ in the ab plane and 100 along c, with a harmonic mean of 70. Their density-of-states mass, that of one band with both spins which would hold as many carriers as all their valleys do, is 19.1 mₑ. At the edge's own wavevector, the next band of its spin lies 0.07 eV higher. Among the states within 0.1 eV of the edge, that vertical distance falls to zero. The other spin's edge lies about 0.09 eV higher.", "Holes, whose edge lies at Γ: 340 mₑ in the ab plane and 360 along c, with a harmonic mean of 350. Their density-of-states mass, that of one band with both spins which would hold as many carriers as all their valleys do, is 16.3 mₑ. At the edge's own wavevector, the next band of its spin lies 0.48 eV lower. Among the states within 0.1 eV of the edge, that vertical distance falls to about 0.31 eV. The other spin's edge lies about 0.33 eV lower.", "HSE06 puts the valence top near k = (0.33, 0.33, 0), so the holes' masses may differ from these.", "A check of the slopes at some points suggests that the interpolation makes the electrons about 7% too light.", "The remaining notes are on the crystal's structure and ground state.", "The magnetic order is undecided, since the lowest states are too close to rank with confidence. The spins lie 7.1 Å or more apart and hardly couple, so they would be paramagnetic at all but the lowest temperatures."], "on_the_method": {"known_error": "We have no test on magnets or on bands as narrow as its electrons' and holes', whose masses depend strongly on the functional, and whose real carriers often hop as small polarons."}}, "run_times": {"this_property": ["r²SCAN single point with band energies, 4 runs (19 atoms, 128 k-points, spin-polarised): from 62 s (bands at 32 k-points) to 3.6 min (bands at 320 k-points) on 16 vCPUs (Intel Xeon), summing to 9.2 min.", "BoltzTraP2, band interpolation and Boltzmann transport (19 atoms, 16 bands, 38 irreducible k-points): 4 s on 4 vCPUs (AMD EPYC).", "Together these used 2.5 vCPU-hours."]}}